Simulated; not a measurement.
{"property": "adsorption energy", "adsorbate": "MeSH", "adsorbate_name": "methanethiol", "adsorbate_formula": "CH4S", "surface": "bare Rh(111)", "series": ["Adsorption of H2S and the thiols, RSH, on bare Rh(111), changing the group R", "Adsorption of MeSH on the close-packed faces of bare metals, changing the metal"], "definition": "The energy of the slab with one adsorbate, less those of the relaxed clean slab and the free adsorbate, so that a negative one means binding. It has no zero-point, thermal or spin–orbit term.", "method": "Plane-wave PAW DFT, with a dipole correction and Gaussian smearing of 0.2 eV, extrapolated to none. r²SCAN+rVV10 relaxed the slabs at a cutoff of 570 eV with a shifted 2×2 mesh, and their energies are single points with a Γ-centred 3×3 mesh. rev-vdW-DF2, vdW-DF2 and RPBE each relaxed the lowest structure and its references again, with no search of its own (so a looser form may be lower in it) and with the slab scaled to its own lattice, at 510 eV (570 for vdW-DF2). The free adsorbate is in a box, at Γ with 0.01 eV of smearing. The DFT code's cutoffs are the middle of a smooth edge, and its single points have its search for lower electronic states. The slab's runs have no spin, though r²SCAN+rVV10 would lower the clean one's free energy at this smearing by 0.10 eV by making it magnetic, which is probably an artefact.", "slab": "The slab was cut from the bulk crystal, with 4 atomic layers. The lowest 2 are held at the bulk's places. Its cell has 64 Rh, and one adsorbate on one side, which is 1.01 per nm².", "search": "The learned potential PET-MAD with D3 and another learned potential proposed poses from 208 starts and 48 further moves. DFT took a few steps in 12 trials, and went on to relax 4. The search was for the whole molecule, and didn't look for its reactions, whose products may lie much lower. Starts were put in contact, so a barrier may lie between the gas and a structure here.", "known_errors": "Against 16 measured energies of NH₃ and small organic molecules on Cu, Ag, Au and Pt, r²SCAN+rVV10 failed our check. It missed them by 0.22 eV on average (31% of their mean), always binding too strongly, and changes between like cases by 0.22 eV (42%). The other methods' errors in the energies were 11% in rev-vdW-DF2, 34% in vdW-DF2 and 55% in RPBE (4 cases). Against the RPA on its own structures, on Cu, Ru, Mo and TiN, r²SCAN+rVV10 bound molecules more strongly by 0.42 eV on average (44%, in 38 cases), and atoms and radicals by 0.45 eV (12%, in 17). rev-vdW-DF2 did so by 21% and 13%. In 70 random cases, two searches that were at least as thorough as this one differed by over 0.05 eV in five (by up to 1.2 eV, or about 50%), and in a sixth only one of them found a minimum with the molecule whole. So a lower structure is missed in a few per cent or more. In 25 cases, 1.3 to 2 times the area moved the energy by 0.02 eV on average (1%), and 0.19 at most. On ten metallic faces two more held layers moved CO's and O's energies by 0.06 eV on average (2%), and by 0.13 at most.", "adsorption_energy_eV": {"r²SCAN+rVV10": -1.67, "rev-vdW-DF2": -1.46, "vdW-DF2": -0.73, "RPBE": -0.65}, "agreement": "The 4 functionals agree on the sign. They span 1.02 eV, or 61% of r²SCAN+rVV10's value.", "lower_product_from_another_start": {"about": "So in r²SCAN+rVV10 the whole adsorbate is at best metastable. The barrier to this wasn't calculated and may be high, and other products may lie lower.", "binding": "It is split into CH3S (bonded to the surface's Rh) and H (bonded to the surface's Rh). Within the adsorbate 1 S–H bond opened.", "energy_from_the_same_zero_eV": {"r²SCAN+rVV10": -2.77, "rev-vdW-DF2": -2.49, "vdW-DF2": -1.5, "RPBE": -1.68}}, "log10_of_the_desorption_rate_per_s": {"about": "Only an estimate, which takes the binding energy for the barrier. Its prefactor of 1e15 per second is assumed, and could be off by two or three powers of ten. Each 0.1 eV of error in the energy is about another, and r²SCAN+rVV10 mostly binds too strongly, so the true rate is probably higher, and may lie outside the range. A reaction may come first.", "150 °C": {"r²SCAN+rVV10": -5, "range_over_the_functionals": [-5, 7]}, "300 °C": {"r²SCAN+rVV10": 0, "range_over_the_functionals": [0, 9]}}, "in_r²SCAN+rVV10": {"geometry": {"about": "A bond here is a distance within 0.4 Å of the sum of two covalent radii, or 0.3 Å with H.", "binding": "Its S is bonded to 2 Rh of the surface.", "bonds_to_the_surface": {"adsorbate S (which had bonds to 1 C and 1 H) to surface Rh": {"ang": [2.24, 2.24], "bond_index_ICOBI": [0.43, 0.43]}}, "height_of_its_lowest_S_over_the_outermost_Rh_ang": 1.86, "its_most_changed_bonds_free_and_adsorbed_ang": {"S–H": [[1.342, 1.36]], "S–C": [[1.813, 1.82]], "C–H": [[1.088, 1.091], [1.087, 1.089], [1.088, 1.089]]}, "angles_free_and_adsorbed_deg": {"at its bonded S": [[97.0], [96.6]]}, "largest_move_in_the_slab_but_for_H_ang": {"Rh": 0.12}, "shortest_distance_to_its_periodic_images_ang": 8.01}, "parts_of_the_energy_eV": {"straining_the_slab": 0.16, "straining_the_adsorbate": 0.02, "joining_the_two_in_those_shapes": -1.85}, "rVV10's_term_within_the_whole_eV": -0.35, "bader_charges_e": {"net_on_the_adsorbate's_atoms": 0.14, "at_its_closest_bonds_before_and_after": {"adsorbate S (which had bonds to 1 C and 1 H)": [0.02, 0.06], "surface Rh": [-0.06, 0.0]}}, "dipole_of_the_free_adsorbate_debye": 1.59, "work_function_clean_and_covered_eV": [5.23, 4.13], "d_band_centre_of_the_clean_site_from_the_fermi_level_eV": {"Rh": -1.91}, "vibrations": {"about": "Harmonic and unscaled. The slab is fixed but for atoms bonded to the adsorbate (unless 6.5 or more times as heavy as their partner), so some modes are partly the slab's. The zero-point change is with all of it fixed. The adsorbed list has only modes with over 12% of their kinetic energy on the adsorbate. Modes against the surface are rough, and those under 100 cm⁻¹ aren't listed.", "free_per_cm": [3139, 3135, 3045, 2685, 1483, 1469, 1348, 1098, 976, 801, 710, 241], "adsorbed_per_cm": [3146, 3115, 3011, 2478, 1433, 1432, 1311, 1065, 928, 810, 671, 535, 299, 276, 180, 172, 149, 136, 123, 122], "change_of_zero_point_energy_on_adsorption_eV": 0.05}, "other_relaxed_structures": [{"binding": "Its S is bonded to 1 Rh of the surface.", "closest_bonds": ["adsorbate S (which had bonds to 1 C and 1 H) to surface Rh, 2.27 Å"], "energy_from_the_same_zero_eV": -1.55}], "structure": {"about": "In Å, from the slab's nearest atom, with z along the outward normal.", "cell_ang": [[10.714, 0.0, 0.0], [-5.357, 9.279, 0.0], [0.0, 0.0, 27.0]], "adsorbate": ["C 1.37 -1.31 3.07", "S 1.38 -0.04 1.76", "H 0.47 -1.19 3.66", "H 1.37 -2.27 2.56", "H 2.28 -1.19 3.66", "H 1.39 1.04 2.59"], "nearest_atoms_of_the_slab": ["Rh 0.00 0.00 0.00", "Rh 2.76 0.00 0.00", "Rh 1.38 -2.38 -0.13", "Rh 1.38 2.37 -0.12", "Rh -1.31 -2.35 -0.11", "Rh 4.08 -2.35 -0.11", "Rh 0.04 -4.66 -0.12", "Rh 2.72 -4.65 -0.12", "Rh 4.07 2.32 -0.12", "Rh -1.31 2.33 -0.11"]}}, "as_the_other_functionals_relaxed_it": {"rev-vdW-DF2": {"lattice_longer_by_percent": 0.6, "bond_from_its_S_to_Rh_ang": 2.26}, "vdW-DF2": {"lattice_longer_by_percent": 4.3, "bond_from_its_S_to_Rh_ang": 2.38}, "RPBE": {"lattice_longer_by_percent": 1.7, "bond_from_its_S_to_Rh_ang": 2.28}}, "orbital_levels_from_the_vacuum_eV": {"about": "An empty level within 1.2 eV of the vacuum is left out.", "r²SCAN+rVV10": {"free_adsorbate": {"highest_filled": -5.79}}}, "runs_below": "They are those on the slab with its adsorbate, and any that ran out of memory. The references' had like inputs, and are left out with their warnings. The first steps were stopped after six on purpose, which the DFT code can call a failure.", "run_times": ["relaxations with a learned potential, and not DFT (70 atoms): 17 s on one shared H100.", "search for poses with the learned potential PET-MAD-S 1.6.0 and D3 (70 atoms): 960 s on 16 vCPUs (AMD EPYC).", "r²SCAN+rVV10 first steps from several poses in the DFT code, 4 runs (70 atoms): 849 to 2,800 s each on 8 vCPUs (Intel Xeon).", "r²SCAN+rVV10 relaxation, 3 runs (70 atoms): 371 to 1,810 s each on 8 vCPUs (Intel Xeon).", "r²SCAN+rVV10 forces at displaced structures, for vibrations, in the DFT code (70 atoms): 10,387 s on 8 vCPUs (Intel Xeon).", "r²SCAN+rVV10 single point, 3 runs (70 atoms): 357 to 1,071 s each on 8 vCPUs (AMD EPYC, Intel Xeon).", "rev-vdW-DF2 relaxation, 2 runs (70 atoms): 459 to 788 s each on 8 vCPUs (Intel Xeon).", "rev-vdW-DF2 single point, 2 runs (70 atoms): 183 to 281 s each on 8 vCPUs (Intel Xeon).", "vdW-DF2 relaxation, 2 runs (70 atoms): 144 to 219 s each on 8 vCPUs (AMD EPYC).", "vdW-DF2 single point, 2 runs (70 atoms): 183 to 325 s each on 8 vCPUs (Intel Xeon).", "RPBE relaxation, 2 runs (70 atoms): 144 to 239 s each on 8 vCPUs (AMD EPYC, Intel Xeon).", "RPBE single point, 2 runs (70 atoms): 101 to 292 s each on 8 vCPUs (AMD EPYC, Intel Xeon)."]}